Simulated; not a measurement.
{"formula": "Ba3NbAs3O", "space_group": "Pnma", "property": "effective masses", "method": {"name": "r²SCAN+rVV10 without spin–orbit coupling or phonons, as the bare bands' conductivity masses, averaged over each edge's carriers at 300 K", "program": "The DFT code and BoltzTraP2 26.3.1", "known_error": "In our tests against HSE06 with spin–orbit coupling, r²SCAN's mean masses were 8% off for the electrons of 12 semiconductors and 13% off for the holes of nine, which were mostly too light."}, "notes": ["A carrier's mass is the harmonic mean over directions.", "The distance to the next band is the least at one k-point, among the states within 0.1 eV of the edge.", "Coordinates of k are in the reciprocal axes of the conventional cell.", "The remaining notes are on the crystal's structure and ground state.", "The gap in r²SCAN+rVV10 is typically 20 to 30% too narrow, by our tests."], "caution": "Some of these results are doubtful; see the notes after them.", "structure": {"cell": {"a": 6.746, "b": 11.124, "c": 13.497}, "sites": [["Ba", "4c", 0.2232, 0.25, 0.1265], ["Ba", "8d", 0.2438, 0.5461, 0.3683], ["Nb", "4c", 0.1607, 0.25, 0.5454], ["As", "4c", 0.2241, 0.25, 0.3659], ["As", "8d", 0.2361, 0.5553, 0.117], ["O", "4c", 0.3838, 0.25, 0.9463]], "relaxed_in": "r²SCAN+rVV10", "starting_structure": "a calculated one from the Materials Project"}, "values": {"electron_mass_mₑ": 1.2, "electron_masses_by_direction_mₑ": {"along a": 1.0, "along b": 1.1, "along c": 1.4}, "electron_density_of_states_mass_mₑ": 2.5, "effective_density_of_conduction_states_at_300_K_per_cm3": 9.8e+19, "conduction_bottom_at": "near k = (0, 0.39, 0.24)", "distance_to_the_next_conduction_band_eV": 0.0, "hole_mass_mₑ": 0.91, "hole_masses_by_direction_mₑ": {"along c": 0.54, "along a": 0.88, "along b": 3.1}, "hole_density_of_states_mass_mₑ": 1.4, "effective_density_of_valence_states_at_300_K_per_cm3": 4.3e+19, "valence_top_at": "Γ", "distance_to_the_next_valence_band_eV": 0.0}, "ground_state": {"method": "r²SCAN+rVV10", "program": "dft", "energy_above_hull_meV_per_atom": 0, "magnetic_order": "none"}, "notes_on_the_results": {"notes": ["With spin–orbit coupling the valence top is at a point near k = (0, 0.17, 0), so the holes' masses may differ from these."]}, "run_times": {"this_property": ["r²SCAN+rVV10 single point with band energies, 6 runs (32 atoms, 8 k-points): from 21 s (bands at 18 k-points) to 2.4 min (bands at 320 k-points) on 16 vCPUs (AMD EPYC), summing to 10 min.", "r²SCAN+rVV10 single point with band energies (32 atoms, 8 k-points, bands at 2 k-points): 27 s on 4 vCPUs (AMD EPYC).", "BoltzTraP2, band interpolation and Boltzmann transport (32 atoms, 16 bands, 591 irreducible k-points): 7 s on 4 vCPUs (Intel Xeon).", "Together these used 2.7 vCPU-hours."]}}